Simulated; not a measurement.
{"formula": "DyAl3", "space_group": "Pm-3m", "property": "relaxed structure and formation energy", "method": {"name": "r²SCAN", "program": "our DFT code", "known_error": "On compounds of trivalent lanthanides with 4f in the core in our tests, it missed measured volumes by 1.5% and five formation enthalpies by 0.1 eV per atom on average. Its competing phases and elements may have used any of our builds. Put on one zero, their energies agreed within 0.13 meV per atom in nine of ten, but about one magnetic run in fifty ended in another state."}, "notes": ["A learned potential took the relaxation's first steps, and DFT finished it. No distortion of lower symmetry was looked for, except any that an order of spins or orbitals brings, so the crystal may be unstable against one.", "The hull is built from a list of measured and predicted phases of these elements, in the same method. Most of those were relaxed by a learned potential and then loosely by DFT, which in a few left the potential's cell as it was.", "The states at the Fermi level are averaged over about 0.1 eV.", "The formation energy is relative to hcp Dy (taken without spin, though weak 5d moments would lower that metal by about 20 meV per atom in r²SCAN with 4f frozen) and fcc Al.", "Dy is calculated as trivalent, with its 4f electrons held in the core, so their moment and levels are left out. Its PAW file is pslibrary's, regenerated with an added f projector that was set by agreement with VASP.", "Holding 4f in the core leaves false steps in formation energy from one lanthanide to the next. The energy above the hull mostly cancels these steps. A frozen 4f shell overstates the lanthanides' contraction."], "caution": "Some of these results are doubtful; see the notes after them.", "values": {"formation_energy_eV_per_atom": -0.462, "energy_above_hull_meV_per_atom": 16, "band_gap_eV": 0.0, "states_at_fermi_level_per_eV_per_atom": 0.27, "unenhanced_sommerfeld_coefficient_mJ_per_K2_per_mol_of_atoms": 0.63, "density_g_per_cm3": 5.33, "volume_Å3_per_atom": 18.95, "magnetic_order_without_4f_moments": "none", "dimensions_of_bonding": 3, "is_polar": false, "nearest_neighbours_Å": {"Dy–Al": 2.99}, "neighbours": {"Dy": "12 Al at 2.99 Å [cuboctahedron]", "Al": "4 Dy at 2.99 Å and 8 Al at 2.99 Å [cuboctahedron]"}, "lowest_mixture_of_other_formulas": [{"formula": "DyAl4", "space_group": "Imma", "share_of_atoms": 0.625, "formation_energy_eV_per_atom": -0.37, "structure_is_by_analogy": true}, {"formula": "DyAl2", "space_group": "Fd-3m", "share_of_atoms": 0.375, "formation_energy_eV_per_atom": -0.591, "structure_is_from": "the Materials Project"}], "energy_above_that_mixture_meV_per_atom": -9}, "measured": ["Measured on DyAl3 (phase not stated): density 5.267 g/cm³ (X-ray density)."], "structure": {"cell": {"a": 4.232}, "sites": [["Dy", "1a", 0, 0, 0], ["Al", "3c", 0, 0.5, 0.5]], "relaxed_in": "r²SCAN", "before_relaxation": {"source": "a calculated one from the Materials Project", "space_group": "Pm-3m", "cell": {"a": 4.229}, "sites": [["Dy", "1a", 0, 0, 0], ["Al", "3c", 0, 0.5, 0.5]]}}, "notes_on_the_results": {"notes": ["The crystal lies 16 meV per atom above another structure of this formula, one from the Materials Project in space group P6_3/mmc. That structure has a formation energy of −0.477 eV per atom and 19.4 Å³ per atom, and is listed with 8 atoms in its primitive cell. On its own mesh of k-points, that structure's gap is zero in r²SCAN.", "No moments survive from a start with parallel spins."]}, "run_times": {"relaxation_and_ground_state": ["The learned potential PET-OMat, first guess at the structure, which DFT may not use (4 atoms): 9 s on 4 vCPUs (Intel Xeon).", "Our DFT code, r²SCAN single point, 3 runs (4 atoms): from 3 s (500 k-points, spin-polarised, light settings) to 6 s (108 k-points, spin-polarised) on 4 vCPUs, summing to 12 s.", "Our DFT code, r²SCAN relaxation, 2 runs (4 atoms): 3 s (500 k-points, 5 steps) and 15 s (2,916 k-points, 9 steps) on 4 vCPUs.", "Our DFT code, r²SCAN single point with band energies (4 atoms, 9×9×9 k-mesh, bands at 118 k-points): 3 s on 4 vCPUs (AMD EPYC 9R45).", "Together these used 2.8 vCPU-minutes."]}}